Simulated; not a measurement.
{"formula": "MgHfRhIr", "space_group": "F-43m", "property": "surface energy and work function", "of": {"face": "(1 0 0)", "termination": "half a plane of RhIr, with MgHf at 1.59 Å beneath it as cut"}, "method": {"name": "r²SCAN on a slab", "program": "dft", "known_error": "In our r²SCAN tests, work functions were 0.2 eV too low on average and up to 0.7 (37 faces of 16 crystals), and five elements' mean surface energies within 21% of measurement; compounds' are untested."}, "notes": ["The surface stress is rough: in our test on one face of a metal, it went from 0.8 to 1.9 N/m with the mesh and the thickness.", "The cut leaves half of one plane on each side, and a face that ends in a whole plane can have very different values.", "The cut breaks 19.9 Rh–Ir (3.17 Å), 10.0 Hf–Ir (2.75 Å), 10.0 Hf–Rh (2.75 Å), 10.0 Mg–Hf (3.17 Å), 10.0 Mg–Ir (2.75 Å) and 10.0 Mg–Rh (2.75 Å) bonds per nm², for the two new faces together.", "The slab is bare and stoichiometric. A learned potential (PET-OMat) chose its cut and starting positions, from which r²SCAN relaxed it. A reconstruction may have been missed, and no other thickness was tried.", "The values leave out spin–orbit coupling."], "values": {"surface_energy_J_per_m2": 2.51, "work_function_eV": 3.93, "tensile_surface_stress_averaged_over_directions_N_per_m": 1.0, "outer_atoms_move_out_from_slab_middle_A": {"Rh": -0.26, "Ir": -0.24}}, "structure": {"cell": {"a": 6.34}, "sites": [["Mg", "4a", 0, 0, 0], ["Hf", "4b", 0.5, 0.5, 0.5], ["Rh", "4c", 0.25, 0.25, 0.25], ["Ir", "4d", 0.75, 0.75, 0.75]], "relaxed_in": "r²SCAN", "starting_structure": "a calculated one from the Open Quantum Materials Database", "slab": {"atoms": 40, "thickness_A": 15.8, "surface_cell": {"a": 6.34, "b": 6.34, "gamma": 90.0}}}, "ground_state": {"method": "r²SCAN", "program": "dft", "energy_above_hull_meV_per_atom": 0, "magnetic_order": "none"}, "notes_on_the_results": {"notes": ["Another cut of this face gives 2.72 J/m², as the mean of its two sides.", "Another cut of this face gives 2.68 J/m²."]}, "run_times": {"this_property": ["The learned potential PET-OMat, first guess at the structure, which DFT may not use (4 atoms): 7 s on 4 vCPUs (Intel Xeon).", "The learned potential PET-OMat, screening and relaxations of candidate slabs, 3 runs (at most 112 atoms): from 20 s (1 face) to 76 s (8 faces) on 16 vCPUs, summing to 2.0 min.", "r²SCAN relaxation in a fixed cell, 6 runs (cell with vacuum): from 16 s (16 atoms, 81 k-points, 4 steps) to 97 s (32 atoms, 45 k-points, 6 steps) on 16 vCPUs (AMD EPYC), summing to 5.8 min.", "r²SCAN single point, 7 runs: from 12 s (16 atoms, 169 k-points, cell with vacuum) to 90 s (32 atoms, 91 k-points, cell with vacuum) on 16 vCPUs (AMD EPYC), summing to 7.1 min.", "r²SCAN single point, 4 runs: from 33 s (4 atoms, 3,042 k-points) to 1.7 min (8 atoms, 1,701 k-points) on 4 vCPUs (AMD EPYC), summing to 4.0 min.", "Together these used 4.2 vCPU-hours.", "These runs were for 6 cuts of its faces together."]}}